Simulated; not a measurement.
{"property": "adsorption energy", "adsorbate": "Ru(EtCp)2", "adsorbate_name": "bis(ethylcyclopentadienyl)ruthenium", "adsorbate_formula": "C14H18Ru", "surface": "bare θ-TaN(0001), ending in Ta", "series": ["Adsorption of compounds of Ru on bare θ-TaN(0001), ending in Ta, changing the ligands"], "definition": "The energy of the slab with one adsorbate, less those of the relaxed clean slab and the free adsorbate, so that a negative one means binding. It has no zero-point, thermal or spin–orbit term.", "method": "Plane-wave PAW DFT, with a dipole correction and Gaussian smearing of 0.2 eV, extrapolated to none. r²SCAN+rVV10 relaxed the slabs at a cutoff of 570 eV with a shifted 2×2 mesh, and their energies are single points with a shifted 3×3 mesh. rev-vdW-DF2 and vdW-DF2 each relaxed the lowest structure and its references again, with no search of its own (so a looser form may be lower in it) and with the slab scaled to its own lattice, at 510 eV (570 for vdW-DF2). The free adsorbate is in a box, at Γ with 0.01 eV of smearing, relaxed from a conformer that the learned potential OrbMol chose. The DFT code's cutoffs are the middle of a smooth edge, and its single points have its search for lower electronic states. The slab's runs have no spin, and that with the adsorbate was tested for a magnetic state.", "slab": "The slab was cut from the bulk crystal, with 7 atomic layers, and Ta outermost on both sides. The lowest 3 are held at the bulk's places. Its cell has 48 Ta and 36 N, and one adsorbate on one side, which is 1.12 per nm².", "search": "The learned potential PET-MAD with D3 and another learned potential proposed poses from 240 starts and 48 further moves. DFT took a few steps in 17 trials, and went on to relax 5. The search was for the whole molecule, and didn't look for its reactions, whose products may lie much lower. A further search with PET-MAD, from 80 more starts, let the molecule's ligands slip on its metal, and DFT's trials include its best whole poses. Starts were put in contact, so a barrier may lie between the gas and a structure here.", "known_errors": "Against 5 measured energies of small molecules on RuO₂, IrO₂ and TiN, r²SCAN+rVV10 failed our check. It missed them by 0.47 eV on average (41% of their mean), mostly binding too strongly. The other methods' errors in the energies were 31% in rev-vdW-DF2, 17% in vdW-DF2 and 36% in RPBE. None of those adsorbates had Ru. Against the RPA on its own structures, on Cu, Ru, Mo and TiN, r²SCAN+rVV10 bound molecules more strongly by 0.42 eV on average (44%, in 38 cases), and atoms and radicals by 0.45 eV (12%, in 17). rev-vdW-DF2 did so by 21% and 13%. In 70 random cases, two searches that were at least as thorough as this one differed by over 0.05 eV in five (by up to 1.2 eV, or about 50%), and in a sixth only one of them found a minimum with the molecule whole. So a lower structure is missed in a few per cent or more. In 25 cases, 1.3 to 2 times the area moved the energy by 0.02 eV on average (1%), and 0.19 at most. On ten metallic faces two more held layers moved CO's and O's energies by 0.06 eV on average (2%), and by 0.13 at most.", "notes": ["A ligand has slipped or loosened, so that 6 of the molecule's 10 Ru–C bonds are still near a normal length.", "θ-TaN has the structure of WC, and isn't the usual hexagonal phase, ε. Barrier films are mostly cubic or amorphous.", "The energies here count from a higher, metastable form."], "doubts": ["Some of these results are doubtful; see the notes after them."], "adsorption_energy_eV": {"r²SCAN+rVV10": -6.07, "rev-vdW-DF2": -5.38, "vdW-DF2": -3.69}, "agreement": "The 3 functionals agree on the sign. They span 2.38 eV, or 39% of r²SCAN+rVV10's value.", "in_r²SCAN+rVV10": {"geometry": {"about": "A bond here is a distance within 0.4 Å of the sum of two covalent radii, or 0.3 Å with H.", "binding": "Its Ru is bonded to 3 Ta of the surface; 2 of its C are each bonded to 1 Ta of the surface; 2 of its C are each bonded to 2 Ta of the surface; 1 of its C is bonded to 3 Ta of the surface; 1 of its H is bonded to 1 Ta of the surface. Within the adsorbate 4 Ru–C bonds opened.", "bonds_to_the_surface": {"adsorbate Ru (which had bonds to 10 C) to surface Ta (which had 3 N among its neighbours)": {"ang": [2.54, 2.62, 2.73], "bond_index_ICOBI": [0.85, 0.77, 0.49]}, "adsorbate C (which had bonds to 3 C and 1 Ru) to surface Ta (which had 3 N among its neighbours)": {"ang": [2.12], "bond_index_ICOBI": [0.6]}, "adsorbate C (which had bonds to 2 C, 1 H and 1 Ru) to surface Ta (which had 3 N among its neighbours)": {"ang": [2.19, 2.29, 2.31, 2.33, 2.35, 2.4, 2.43, 2.44], "bond_index_ICOBI": [0.4, 0.44, 0.43, 0.32, 0.35, 0.33, 0.28, 0.3]}, "adsorbate H (which had bonds to 1 C) to surface Ta (which had 3 N among its neighbours)": {"ang": [2.2], "bond_index_ICOBI": [0.07]}}, "height_of_its_lowest_C_over_the_outermost_Ta_ang": 1.65, "its_most_changed_bonds_free_and_adsorbed_ang": {"Ru–C": [[2.178, 4.56], [2.188, 4.478], [2.18, 3.314], [2.177, 3.228]], "C–C": [[1.428, 1.568], [1.428, 1.562], [1.427, 1.544], [1.433, 1.523]], "C–H": [[1.08, 1.123], [1.079, 1.093], [1.079, 1.091], [1.094, 1.104]]}, "largest_move_in_the_slab_but_for_H_ang": {"Ta": 0.09}, "shortest_distance_to_its_periodic_images_ang": 2.23}, "parts_of_the_energy_eV": {"straining_the_slab": 0.24, "straining_the_adsorbate": 10.16, "between_its_periodic_images_without_the_slab": -0.14, "joining_the_two_in_those_shapes": -16.33}, "rVV10's_term_within_the_whole_eV": -1.41, "bader_charges_e": {"net_on_the_adsorbate's_atoms": -2.66, "at_its_closest_bonds_before_and_after": {"adsorbate Ru (which had bonds to 10 C)": [0.66, -0.28], "adsorbate C (which had bonds to 3 C and 1 Ru)": [-0.1, -0.28], "adsorbate C (which had bonds to 2 C, 1 H and 1 Ru)": [-0.11, -0.35], "adsorbate H (which had bonds to 1 C)": [0.03, -0.02]}}, "dipole_of_the_free_adsorbate_debye": 0.55, "work_function_clean_and_covered_eV": [5.23, 3.43], "d_band_centre_of_the_clean_site_from_the_fermi_level_eV": {"Ta": 1.42}, "other_relaxed_structures": [{"binding": "Its Ru is bonded to 3 Ta of the surface; 3 of its C are each bonded to 1 Ta of the surface; 1 of its C is bonded to 2 Ta of the surface; 1 of its C is bonded to 3 Ta of the surface; 5 of its H are each bonded to 1 Ta of the surface. Within the adsorbate 2 Ru–C bonds opened.", "closest_bonds": ["adsorbate Ru (which had bonds to 10 C) to surface Ta (which had 3 N among its neighbours), 2.66 Å", "adsorbate Ru (which had bonds to 10 C) to surface Ta (which had 3 N among its neighbours), 2.72 Å"], "energy_from_the_same_zero_eV": -4.39}, {"binding": "It is split into C14H17Ru (bonded to the surface's Ta) and H (bonded to the surface's Ta). Within the adsorbate 1 Ru–C, 1 C–C and 1 C–H bonds opened and 1 Ru–C bond formed.", "energy_from_the_same_zero_eV": -5.2}], "structure": {"about": "In Å, from the slab's nearest atom, with z along the outward normal.", "cell_ang": [[10.15, 0.0, 0.0], [-5.075, 8.79, 0.0], [0.0, 0.0, 33.0]], "adsorbate": ["Ru 3.60 -3.09 1.99", "C 3.30 -3.35 4.37", "C 2.96 -4.57 3.75", "C 1.64 -5.28 3.85", "C 1.77 -6.79 4.04", "C 4.14 -5.02 3.06", "C 5.19 -4.06 3.28", "C 4.65 -3.02 4.08", "H 2.61 -2.75 4.95", "H 1.08 -4.84 4.69", "H 1.04 -5.10 2.95", "H 2.20 -7.25 3.15", "H 0.78 -7.24 4.18", "H 2.39 -7.04 4.90", "H 4.24 -5.99 2.59", "H 6.21 -4.14 2.94", "H 5.18 -2.14 4.41", "C 1.33 0.86 1.84", "C 0.22 -0.15 2.11", "C -0.44 -0.15 3.45", "C -1.65 -1.08 3.55", "C 0.84 -1.45 1.62", "C 2.31 -1.36 2.18", "C 2.69 0.10 1.82", "H 1.25 1.75 2.47", "H 0.30 -0.45 4.22", "H -0.74 0.87 3.70", "H -1.39 -2.12 3.38", "H -2.40 -0.80 2.80", "H -2.12 -1.00 4.53", "H 0.33 -2.35 2.05", "H 2.23 -1.41 3.26", "H 3.50 0.44 2.46"], "nearest_atoms_of_the_slab": ["Ta 0.00 0.00 0.00", "Ta 2.55 -1.53 0.01", "Ta 0.03 -2.99 -0.04", "Ta 2.55 1.45 -0.03", "Ta 5.17 -2.97 -0.01", "Ta 2.56 -4.46 0.01", "Ta 5.08 -5.81 -0.06", "Ta -2.52 -1.50 -0.04", "Ta 5.13 -0.05 -0.01", "N 0.87 -1.50 -1.49", "Ta 2.51 -7.36 -0.04", "Ta 0.03 -5.91 -0.06", "Ta 7.68 -4.41 -0.07", "N 3.41 -0.03 -1.47", "N 0.86 1.46 -1.48", "N 3.42 -2.96 -1.46"]}}, "as_the_other_functionals_relaxed_it": {"rev-vdW-DF2": {"lattice_longer_by_percent": 0.3, "bond_from_its_Ru_to_Ta_ang": 2.55}, "vdW-DF2": {"lattice_longer_by_percent": 2.7, "binding": "Its Ru is bonded to 3 Ta of the surface; 2 of its C are each bonded to 1 Ta of the surface; 2 of its C are each bonded to 2 Ta of the surface; 1 of its C is bonded to 3 Ta of the surface. Within the adsorbate 4 Ru–C bonds opened.", "bond_from_its_Ru_to_Ta_ang": 2.58}}, "orbital_levels_from_the_vacuum_eV": {"about": "An empty level within 1.2 eV of the vacuum is left out.", "r²SCAN+rVV10": {"free_adsorbate": {"highest_filled": -4.68}}}, "notes_on_the_results": {"doubts": ["In r²SCAN+rVV10, the DFT code gave the warning unconfirmed_nonmagnetic_state for the slab with the adsorbate.", "It counts as whole, but has 4 Ru–C bonds stretched by over 18%, and so has gone part of the way to a reaction."]}, "runs_below": "They are those on the slab with its adsorbate, and any that ran out of memory. The references' had like inputs, and are left out with their warnings. The first steps were stopped after six on purpose, which the DFT code can call a failure.", "run_times": ["run in the DFT code that needed more memory, 2 runs: 72 to 1,112 s each on 8 vCPUs (AMD EPYC).", "relaxations with a learned potential, and not DFT (117 atoms): 65 s on one shared H100.", "search for poses with the learned potential PET-MAD-S 1.6.0 and D3, 2 runs (117 atoms): 1,175 to 1,457 s each on 16 vCPUs (AMD EPYC, Intel Xeon).", "r²SCAN+rVV10 first steps from several poses in the DFT code, 5 runs (117 atoms): 1,352 to 3,067 s each on 8 vCPUs (Intel Xeon).", "r²SCAN+rVV10 relaxation, 5 runs (117 atoms): 504 to 3,038 s each on 8 vCPUs (AMD EPYC, Intel Xeon).", "r²SCAN+rVV10 single point (117 atoms): 6,341 s on 16 vCPUs (AMD EPYC).", "r²SCAN+rVV10 single point, 2 runs (117 atoms): 1,123 to 1,850 s each on 8 vCPUs (AMD EPYC, Intel Xeon).", "rev-vdW-DF2 relaxation (117 atoms): 335 s on 8 vCPUs (AMD EPYC).", "rev-vdW-DF2 single point (117 atoms): 351 s on 8 vCPUs (Intel Xeon).", "vdW-DF2 relaxation (117 atoms): 664 s on 8 vCPUs (AMD EPYC).", "vdW-DF2 single point (117 atoms): 268 s on 8 vCPUs (Intel Xeon)."]}